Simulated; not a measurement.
{"molecule": "Pt(MeCp)Me2(NH2)", "what": "How amidodimethyl(methylcyclopentadienyl)platinum ionises, takes up an electron and breaks into ions, in the gas", "formula": "C8H15NPt", "ligands": {"MeCp": "methylcyclopentadienyl", "Me": "methyl", "NH2": "amido"}, "about": "Each species is calculated as one molecule in vacuum, in its lowest form found. Molecules are chosen to fill series, and some have never been made.", "method": {"program": "PySCF 2.15.1, with density fitting. Our own code converges most of its orbitals, by direct minimisation, moves the atoms, and does some of its sums in a faster order.", "structures": "Relaxed in ωB97X-D3(BJ) and def2-TZVP (def2-SVP on C and H past 12 atoms), with core potentials beyond Kr, and with diffuse s and p functions for an anion. Differences of its forces gave the harmonic vibrations. Hirshfeld's charges and spins rest on spherical, spin-restricted Hartree–Fock atoms in their ground configurations, with fractional fillings.", "search": "A neutral's shapes, conformers and spins were searched with the learned potential OrbMol-v2, and then with DFT. Each ion was relaxed in its likely spins, first in def2-SVP, from the neutral's structure, from forms that the potential proposed and, with up to 8 atoms, from stretched and bent ones. It's the lowest form that any start reached, even if its bonds changed. Other isomers weren't searched for, and may lie lower.", "energies": "Differences of single points on those structures, with all electrons and scalar relativity (X2C), in x2c-TZVPPall with diffuse s, p and d functions (on H, x2c-TZVPall with a diffuse s). Each electronic state is the lowest found in ωB97X-D3(BJ), and the other methods start from it. Open shells are unrestricted, and so is a singlet where that was found to lower it. The main method is ωB97M-V, whose VV10 term is added after convergence, and B2GP-PLYP is a double hybrid. Each species has the spin that is lowest in ωB97M-V, unless all three other functionals put another lower. PBE0, and r²SCAN more so, tend to spread a hole or an extra electron too widely, which makes such ions too stable. An anion counts only if it holds its electron, in ωB97M-V and at its own structure, since the energy of one that doesn't depends on the basis.", "shared_terms": "Every method's value includes the same spin–orbit shift, from two-component X2C with Boettger's screening, in a split-valence basis, with 30% exact and 70% non-collinear Slater exchange, whose spin part is scaled where a transition metal's spin would otherwise change. In tests that scaling itself lowered a state by up to 0.14 eV (2% of an ionisation energy), and which states had it isn't recorded. The shift can also miss much of a degenerate level's lowering, which matters most in small radicals of heavy metals. Adiabatic values and thresholds are for 0 K, with the same unscaled zero-point energies. Vertical ones have none. An affinity is positive where the anion lies below the neutral.", "neutrals_whose_search_was_refined_in_PBE0-D3(BJ)_in_dft": ["Pt(MeCp)Me2(NH2)", "MeCp", "CH3", "Pt(MeCp)Me2", "NH2"]}, "checks_against_measurements": ["On 24 measured vertical ionisation energies of transition metals' compounds (d⁰ and d¹⁰ halides and oxides, metallocenes and two carbonyls), ωB97M-V is off by a mean of 0.22 eV (2.3%), which passes the limit of 5% that was set beforehand, as do its trends. It had no case like this one, so this counts as unchecked.", "On 23 measured adiabatic ionisation energies of transition metals' compounds (small oxides, carbonyls, Cp compounds and three monofluorides), ωB97M-V is off by a mean of 0.22 eV (2.9%), which passes the limit of 5% that was set beforehand, as do its trends. It had no case like this one, so this counts as unchecked.", "On 36 measured adiabatic electron affinities of transition metals' compounds (mostly oxides and carbonyls, with only two halides), ωB97M-V is off by a mean of 0.20 eV (9.8%), which passes the limit of 12% that was set beforehand, as do its trends. It had no case like this one, so this counts as unchecked.", "On 14 measured vertical detachment energies (two thirds of them of metal halides' closed-shell anions), ωB97M-V is off by a mean of 0.13 eV (2.7%), but that is too few to judge. It gave no value for 1 more. Its mean signed error is -2.0%, and its largest is 0.22 eV. Its differences between related molecules are 17% off, and 5 of the 5 that are clearly not zero have the right sign. The other methods' mean errors are PBE0-D3(BJ) 11.1% on 14, r²SCAN-D4 15.0% on 14, B2GP-PLYP-D3(BJ) 5.4% on 14, CCSD(T) 1.2% on 14.", "On 16 measured thresholds of dissociative ionisation (of halomethanes, three hydrides and three carbonyls), ωB97M-V is off by a mean of 0.25 eV (2.1%), which passes the limit of 3% that was set beforehand, as do its trends. It had no case like this one, so this counts as unchecked.", "Vertical affinities and the other thresholds have no check of their own."], "check_of_the_search": "120 of these molecules, of up to 25 atoms, were drawn at random and calculated again from other starts, with twice the search. Of 63 main-group ones, 59 kept their ionisation energies and adiabatic affinity within 0.05 eV (about 0.5% of an ionisation energy), and in 1 a value changed by over 0.2 eV or only one search found the ion. Of 57 with a transition metal, 54 kept their ionisation energies and adiabatic affinity within 0.05 eV (about 0.5% of an ionisation energy), and in none a value changed by over 0.2 eV or only one search found the ion.", "check_in_a_second_code": "Psi4 1.11 repeated ωB97M-V's single points for 56 small molecules drawn at random, from its own first guess and with no search for the electronic state. Of 99 adiabatic ionisation energies and affinities, 88 agree within 0.02 eV (about 0.2% of an ionisation energy, or 1% of an affinity), and 9 differ by over 0.1 eV. In 8 of those Psi4's total energies are the higher, as they would be if it stopped in a higher state. The median difference is 0.3 meV. ", "doubts": ["Some of these results are doubtful; see the notes after them."], "ionisation": {"vertical_ionisation_energy": {"eV": {"ωB97M-V": 7.98, "PBE0-D3(BJ)": 7.78, "r²SCAN-D4": 7.66, "B2GP-PLYP-D3(BJ)": 8.0}, "agreement": "They agree on its sign, and span 0.34 eV (4% of ωB97M-V's).", "of_which_eV": {"spin–orbit": -0.01}}, "adiabatic_ionisation_energy": {"eV": {"ωB97M-V": 6.85, "PBE0-D3(BJ)": 6.69, "r²SCAN-D4": 6.62, "B2GP-PLYP-D3(BJ)": 6.8}, "agreement": "They agree on its sign, and span 0.23 eV (3% of ωB97M-V's).", "of_which_eV": {"zero-point": 0.03, "spin–orbit": -0.02}}, "the_ion's_relaxation_from_the_neutral's_structure_in_ωB97M-V_eV": -1.15, "the_orbital_that_is_emptied_in_ωB97M-V": {"percent_on": {"N 2p": 54, "C 2p": 29, "Pt 5d": 10}, "rms_radius_Å": 2.0, "without_that_electron_it_is_a": "doublet"}}, "attachment": {"adiabatic_electron_affinity": {"the_ion_is": "rearranged", "eV": {"ωB97M-V": 0.98, "PBE0-D3(BJ)": 0.99, "r²SCAN-D4": 1.08, "B2GP-PLYP-D3(BJ)": 0.87}, "agreement": "They agree on its sign, and span 0.21 eV (21% of ωB97M-V's).", "of_which_eV": {"zero-point": 0.15, "spin–orbit": -0.01}}, "anion's_vertical_detachment_energy": {"the_ion_is": "rearranged", "eV": {"ωB97M-V": 2.97, "PBE0-D3(BJ)": 2.8, "r²SCAN-D4": 2.66, "B2GP-PLYP-D3(BJ)": 2.97}, "agreement": "They agree on its sign, and span 0.31 eV (10% of ωB97M-V's).", "of_which_eV": {"spin–orbit": -0.03}}, "the_extra_electron's_orbital_in_the_relaxed_anion_in_ωB97M-V": {"percent_on": {"C 2p": 87, "Pt 5d": 7}, "rms_radius_Å": 2.0, "without_that_electron_it_is_a": "triplet"}, "notes": ["At the neutral's structure, Pt(MeCp)Me2(NH2)⁻ isn't bound in these calculations, so no vertical affinity is given.", "Pt(MeCp)Me2(NH2)⁻ has 3 stretched or broken Pt–C bonds (3.06, 3.68, 3.77 Å).", "A spectrum is unlikely to show the adiabatic value, since that form is so unlike the neutral, and a barrier may lie between them.", "In the search's def2-SVP, the lowest form with the neutral's bonds is a doublet 0.8 eV higher, which may not be a minimum."]}, "breaking": {"a_threshold_is": "The least energy that an electron has to bring, for two parts at rest in their lowest forms. An ion can appear later than that, since no barrier or rate of breaking is calculated, and attachment happens only at the molecule's resonances, which aren't calculated either. A negative threshold means that the step gives out energy. To break a bond into neutrals or an ion pair, an electron usually has to excite the molecule first, which can take several eV more than the energy given. Only the breaks that are listed were calculated, and another, such as one within a ligand or the loss of H2 or HX, may need less.", "breaks": [{"parts": [{"species": "PtMe2(NH2)", "name": "amidodimethylplatinum", "spins": {"PtMe2(NH2)": "doublet", "PtMe2(NH2)⁺": "singlet", "PtMe2(NH2)⁻": "singlet"}, "in_ωB97M-V_eV": {"adiabatic ionisation energy": 7.36, "adiabatic electron affinity": 2.07}}, {"species": "MeCp", "name": "methylcyclopentadienyl radical", "spins": {"MeCp": "doublet", "MeCp⁺": "triplet", "MeCp⁻": "singlet"}, "in_ωB97M-V_eV": {"adiabatic ionisation energy": 8.0, "adiabatic electron affinity": 1.6}}], "thresholds": [{"bond dissociation energy at 0 K": "Pt(MeCp)Me2(NH2) → PtMe2(NH2) + MeCp", "eV": {"ωB97M-V": 2.58, "PBE0-D3(BJ)": 2.48, "r²SCAN-D4": 2.35, "B2GP-PLYP-D3(BJ)": 2.81}, "agreement": "They agree on its sign, and span 0.46 eV (18% of ωB97M-V's).", "of_which_eV": {"zero-point": -0.21, "spin–orbit": 0.06}}, {"dissociative ionisation": "e⁻ + Pt(MeCp)Me2(NH2) → PtMe2(NH2)⁺ + MeCp + 2 e⁻", "eV": {"ωB97M-V": 9.94, "PBE0-D3(BJ)": 9.76, "r²SCAN-D4": 9.58, "B2GP-PLYP-D3(BJ)": 10.03}, "agreement": "They agree on its sign, and span 0.45 eV (5% of ωB97M-V's).", "of_which_eV": {"zero-point": -0.15, "spin–orbit": 0.02}, "dissociation_energy_of_Pt(MeCp)Me2(NH2)⁺_into_these_in_ωB97M-V_eV": 3.08}, {"dissociative ionisation": "e⁻ + Pt(MeCp)Me2(NH2) → PtMe2(NH2) + MeCp⁺ + 2 e⁻", "eV": {"ωB97M-V": 10.58, "PBE0-D3(BJ)": 10.38, "r²SCAN-D4": 10.19, "B2GP-PLYP-D3(BJ)": 10.69}, "agreement": "They agree on its sign, and span 0.50 eV (5% of ωB97M-V's).", "of_which_eV": {"zero-point": -0.18, "spin–orbit": 0.06}, "dissociation_energy_of_Pt(MeCp)Me2(NH2)⁺_into_these_in_ωB97M-V_eV": 3.72}, {"dissociative attachment": "e⁻ + Pt(MeCp)Me2(NH2) → PtMe2(NH2)⁻ + MeCp", "eV": {"ωB97M-V": 0.51, "PBE0-D3(BJ)": 0.58, "r²SCAN-D4": 0.53, "B2GP-PLYP-D3(BJ)": 0.73}, "agreement": "They agree on its sign, and span 0.22 eV (43% of ωB97M-V's).", "of_which_eV": {"zero-point": -0.24, "spin–orbit": 0.12}, "dissociation_energy_of_Pt(MeCp)Me2(NH2)⁻_into_these_in_ωB97M-V_eV": 1.49}, {"dissociative attachment": "e⁻ + Pt(MeCp)Me2(NH2) → PtMe2(NH2) + MeCp⁻", "eV": {"ωB97M-V": 0.97, "PBE0-D3(BJ)": 0.93, "r²SCAN-D4": 0.85, "B2GP-PLYP-D3(BJ)": 1.15}, "agreement": "They agree on its sign, and span 0.30 eV (31% of ωB97M-V's).", "of_which_eV": {"zero-point": -0.23, "spin–orbit": 0.06}, "dissociation_energy_of_Pt(MeCp)Me2(NH2)⁻_into_these_in_ωB97M-V_eV": 1.95}, {"ion pair": "e⁻ + Pt(MeCp)Me2(NH2) → PtMe2(NH2)⁺ + MeCp⁻ + e⁻", "eV": {"ωB97M-V": 8.33, "PBE0-D3(BJ)": 8.22, "r²SCAN-D4": 8.08, "B2GP-PLYP-D3(BJ)": 8.37}, "agreement": "They agree on its sign, and span 0.29 eV (3% of ωB97M-V's).", "of_which_eV": {"zero-point": -0.17, "spin–orbit": 0.02}}]}, {"parts": [{"species": "Pt(MeCp)Me(NH2)", "name": "amido(methyl)(methylcyclopentadienyl)platinum", "spins": {"Pt(MeCp)Me(NH2)": "doublet", "Pt(MeCp)Me(NH2)⁺": "singlet", "Pt(MeCp)Me(NH2)⁻": "singlet"}, "in_ωB97M-V_eV": {"adiabatic ionisation energy": 6.3, "adiabatic electron affinity": 1.41}}, {"species": "CH3", "name": "methyl radical", "spins": {"CH3": "doublet", "CH3⁺": "singlet", "CH3⁻": "singlet"}, "in_ωB97M-V_eV": {"adiabatic ionisation energy": 9.74, "adiabatic electron affinity": 0.05}}], "thresholds": [{"bond dissociation energy at 0 K": "Pt(MeCp)Me2(NH2) → Pt(MeCp)Me(NH2) + CH3", "eV": {"ωB97M-V": 1.87, "PBE0-D3(BJ)": 1.83, "r²SCAN-D4": 1.74, "B2GP-PLYP-D3(BJ)": 1.94}, "agreement": "They agree on its sign, and span 0.20 eV (11% of ωB97M-V's).", "of_which_eV": {"zero-point": -0.25, "spin–orbit": 0.02}}, {"dissociative ionisation": "e⁻ + Pt(MeCp)Me2(NH2) → Pt(MeCp)Me(NH2)⁺ + CH3 + 2 e⁻", "eV": {"ωB97M-V": 8.18, "PBE0-D3(BJ)": 7.99, "r²SCAN-D4": 7.83, "B2GP-PLYP-D3(BJ)": 7.97}, "agreement": "They agree on its sign, and span 0.35 eV (4% of ωB97M-V's).", "of_which_eV": {"zero-point": -0.15, "spin–orbit": -0.01}, "dissociation_energy_of_Pt(MeCp)Me2(NH2)⁺_into_these_in_ωB97M-V_eV": 1.32}, {"dissociative ionisation": "e⁻ + Pt(MeCp)Me2(NH2) → Pt(MeCp)Me(NH2) + CH3⁺ + 2 e⁻", "eV": {"ωB97M-V": 11.61, "PBE0-D3(BJ)": 11.82, "r²SCAN-D4": 11.89, "B2GP-PLYP-D3(BJ)": 11.71}, "agreement": "They agree on its sign, and span 0.28 eV (2% of ωB97M-V's).", "of_which_eV": {"zero-point": -0.2, "spin–orbit": 0.02}, "dissociation_energy_of_Pt(MeCp)Me2(NH2)⁺_into_these_in_ωB97M-V_eV": 4.75}, {"dissociative attachment": "e⁻ + Pt(MeCp)Me2(NH2) → Pt(MeCp)Me(NH2)⁻ + CH3", "eV": {"ωB97M-V": 0.46, "PBE0-D3(BJ)": 0.52, "r²SCAN-D4": 0.43, "B2GP-PLYP-D3(BJ)": 0.51}, "agreement": "They agree on its sign, and span 0.09 eV (20% of ωB97M-V's).", "of_which_eV": {"zero-point": -0.32, "spin–orbit": 0.03}, "dissociation_energy_of_Pt(MeCp)Me2(NH2)⁻_into_these_in_ωB97M-V_eV": 1.44}, {"dissociative attachment": "e⁻ + Pt(MeCp)Me2(NH2) → Pt(MeCp)Me(NH2) + CH3⁻", "eV": {"ωB97M-V": 1.82, "PBE0-D3(BJ)": 1.9, "r²SCAN-D4": 1.87, "B2GP-PLYP-D3(BJ)": 1.99}, "agreement": "They agree on its sign, and span 0.17 eV (9% of ωB97M-V's).", "of_which_eV": {"zero-point": -0.28, "spin–orbit": 0.02}, "dissociation_energy_of_Pt(MeCp)Me2(NH2)⁻_into_these_in_ωB97M-V_eV": 2.79}, {"ion pair": "e⁻ + Pt(MeCp)Me2(NH2) → Pt(MeCp)Me(NH2)⁺ + CH3⁻ + e⁻", "eV": {"ωB97M-V": 8.12, "PBE0-D3(BJ)": 8.06, "r²SCAN-D4": 7.96, "B2GP-PLYP-D3(BJ)": 8.01}, "agreement": "They agree on its sign, and span 0.16 eV (2% of ωB97M-V's).", "of_which_eV": {"zero-point": -0.18, "spin–orbit": -0.01}}]}, {"parts": [{"species": "Pt(MeCp)Me2", "name": "dimethyl(methylcyclopentadienyl)platinum", "spins": {"Pt(MeCp)Me2": "doublet", "Pt(MeCp)Me2⁺": "singlet", "Pt(MeCp)Me2⁻": "singlet"}, "in_ωB97M-V_eV": {"adiabatic ionisation energy": 6.74, "adiabatic electron affinity": 1.58}}, {"species": "NH2", "name": "amino radical", "spins": {"NH2": "doublet", "NH2⁺": "triplet", "NH2⁻": "singlet"}, "in_ωB97M-V_eV": {"adiabatic ionisation energy": 11.11, "adiabatic electron affinity": 0.67}}], "thresholds": [{"bond dissociation energy at 0 K": "Pt(MeCp)Me2(NH2) → Pt(MeCp)Me2 + NH2", "eV": {"ωB97M-V": 2.08, "PBE0-D3(BJ)": 2.07, "r²SCAN-D4": 2.05, "B2GP-PLYP-D3(BJ)": 2.19}, "agreement": "They agree on its sign, and span 0.14 eV (7% of ωB97M-V's).", "of_which_eV": {"zero-point": -0.25, "spin–orbit": 0.02}}, {"dissociative ionisation": "e⁻ + Pt(MeCp)Me2(NH2) → Pt(MeCp)Me2⁺ + NH2 + 2 e⁻", "eV": {"ωB97M-V": 8.82, "PBE0-D3(BJ)": 8.71, "r²SCAN-D4": 8.66, "B2GP-PLYP-D3(BJ)": 8.73}, "agreement": "They agree on its sign, and span 0.16 eV (2% of ωB97M-V's).", "of_which_eV": {"zero-point": -0.2, "spin–orbit": -0.01}, "dissociation_energy_of_Pt(MeCp)Me2(NH2)⁺_into_these_in_ωB97M-V_eV": 1.96}, {"dissociative ionisation": "e⁻ + Pt(MeCp)Me2(NH2) → Pt(MeCp)Me2 + NH2⁺ + 2 e⁻", "eV": {"ωB97M-V": 13.19, "PBE0-D3(BJ)": 13.16, "r²SCAN-D4": 13.13, "B2GP-PLYP-D3(BJ)": 13.28}, "agreement": "They agree on its sign, and span 0.15 eV (1% of ωB97M-V's).", "of_which_eV": {"zero-point": -0.31, "spin–orbit": 0.02}, "dissociation_energy_of_Pt(MeCp)Me2(NH2)⁺_into_these_in_ωB97M-V_eV": 6.34}, {"dissociative attachment": "e⁻ + Pt(MeCp)Me2(NH2) → Pt(MeCp)Me2⁻ + NH2", "eV": {"ωB97M-V": 0.51, "PBE0-D3(BJ)": 0.57, "r²SCAN-D4": 0.55, "B2GP-PLYP-D3(BJ)": 0.56}, "agreement": "They agree on its sign, and span 0.06 eV (12% of ωB97M-V's).", "of_which_eV": {"zero-point": -0.33, "spin–orbit": 0.05}, "dissociation_energy_of_Pt(MeCp)Me2(NH2)⁻_into_these_in_ωB97M-V_eV": 1.48}, {"dissociative attachment": "e⁻ + Pt(MeCp)Me2(NH2) → Pt(MeCp)Me2 + NH2⁻", "eV": {"ωB97M-V": 1.41, "PBE0-D3(BJ)": 1.53, "r²SCAN-D4": 1.52, "B2GP-PLYP-D3(BJ)": 1.55}, "agreement": "They agree on its sign, and span 0.14 eV (10% of ωB97M-V's).", "of_which_eV": {"zero-point": -0.26, "spin–orbit": 0.02}, "dissociation_energy_of_Pt(MeCp)Me2(NH2)⁻_into_these_in_ωB97M-V_eV": 2.39}, {"ion pair": "e⁻ + Pt(MeCp)Me2(NH2) → Pt(MeCp)Me2⁺ + NH2⁻ + e⁻", "eV": {"ωB97M-V": 8.15, "PBE0-D3(BJ)": 8.17, "r²SCAN-D4": 8.13, "B2GP-PLYP-D3(BJ)": 8.08}, "agreement": "They agree on its sign, and span 0.09 eV (1% of ωB97M-V's).", "of_which_eV": {"zero-point": -0.21, "spin–orbit": -0.01}}]}], "notes": ["In ωB97M-V the lowest dissociative ionisation here is e⁻ + Pt(MeCp)Me2(NH2) → Pt(MeCp)Me(NH2)⁺ + CH3 + 2 e⁻, at 8.18 eV. It's the lowest in the other methods too.", "In ωB97M-V the lowest dissociative attachment here is e⁻ + Pt(MeCp)Me2(NH2) → Pt(MeCp)Me(NH2)⁻ + CH3, at 0.46 eV. It's the lowest in the other methods too."]}, "structures": [{"species": "Pt(MeCp)Me2(NH2)", "spin": "singlet", "in_ωB97X-D3(BJ)": {"parts": [{"part": "Pt", "count": 1, "Hirshfeld_charge_e": 0.52}, {"part": "MeCp", "count": 1, "distances_Å": {"Pt–C": [2.254, 2.254, 2.312, 2.312, 2.366]}, "Hirshfeld_charge_e": -0.07}, {"part": "Me", "count": 2, "distances_Å": {"Pt–C": 2.049}, "Hirshfeld_charge_e": -0.13}, {"part": "NH2", "count": 1, "distances_Å": {"Pt–N": 2.012}, "Hirshfeld_charge_e": -0.2}], "angles_degrees": {"C–Pt–C": [85], "C–Pt–MeCp": [129], "C–Pt–N": [89], "MeCp–Pt–N": [124]}, "zero_point_energy_eV": 5.81, "atoms_Å": "Pt 0.000 0.000 0.000; C -1.797 0.847 -1.183; C -1.931 -0.572 -1.241; C -3.020 -1.378 -0.603; C -0.770 -1.096 -1.884; C 0.075 0.008 -2.253; C -0.558 1.207 -1.820; H -2.528 1.536 -0.762; H -2.726 -1.599 0.440; H -3.969 -0.822 -0.592; H -3.172 -2.328 -1.135; H -0.581 -2.148 -2.093; H 1.023 -0.057 -2.786; H -0.180 2.218 -1.965; C 0.629 1.546 1.189; H -0.214 2.231 1.371; H 1.441 2.099 0.692; H 1.000 1.177 2.156; C 1.863 -0.780 0.346; H 2.067 -0.856 1.423; H 1.924 -1.787 -0.097; H 2.633 -0.140 -0.111; N -0.656 -0.945 1.651; H 0.025 -1.644 1.937; H -0.686 -0.291 2.430"}}, {"species": "Pt(MeCp)Me2(NH2)⁺", "spin": "doublet", "⟨S²⟩_in_ωB97M-V": 0.76, "spins_relaxed": ["doublet", "quartet"], "starts_relaxed": {"by the learned potential": 38, "by DFT": 4}, "in_ωB97X-D3(BJ)": {"parts": [{"part": "Pt", "count": 1, "Hirshfeld_charge_e": 0.59, "Hirshfeld_spin": 0.24}, {"part": "MeCp", "count": 1, "distances_Å": {"Pt–C": [2.17, 2.256, 2.287, 2.319, 2.324]}, "Hirshfeld_charge_e": 0.31, "Hirshfeld_spin": 0.13}, {"part": "Me", "count": 2, "distances_Å": {"Pt–C": 2.076}, "Hirshfeld_charge_e": -0.02, "Hirshfeld_spin": 0.01}, {"part": "NH2", "count": 1, "distances_Å": {"Pt–N": 1.932}, "Hirshfeld_charge_e": 0.14, "Hirshfeld_spin": 0.61}], "angles_degrees": {"C–Pt–C": [82], "C–Pt–MeCp": [123, 124], "C–Pt–N": [89], "MeCp–Pt–N": [134]}, "zero_point_energy_eV": 5.841, "atoms_Å": "Pt 0.000 0.000 0.000; C -0.072 0.864 -1.989; C -1.279 1.336 -1.345; C -1.629 2.762 -1.067; C -2.066 0.189 -1.046; C -1.402 -0.978 -1.567; C -0.194 -0.561 -2.177; H 0.722 1.497 -2.385; H -0.731 3.369 -0.888; H -2.146 3.180 -1.945; H -2.302 2.850 -0.203; H -3.030 0.203 -0.534; H -1.771 -2.003 -1.513; H 0.538 -1.206 -2.663; C 0.649 1.632 1.107; H -0.246 2.187 1.419; H 1.290 2.257 0.473; H 1.213 1.312 1.991; C 2.013 -0.506 0.078; H 2.386 -0.470 1.108; H 2.112 -1.526 -0.317; H 2.580 0.201 -0.540; N -0.259 -0.966 1.653; H 0.395 -0.938 2.428; H -1.065 -1.552 1.843"}}, {"species": "Pt(MeCp)Me2(NH2)⁻", "spin": "doublet", "⟨S²⟩_in_ωB97M-V": 0.76, "starts_relaxed": {"by the learned potential": 34, "by DFT": 3}, "in_ωB97X-D3(BJ)": {"parts": [{"part": "Pt", "count": 1, "Hirshfeld_charge_e": 0.36, "Hirshfeld_spin": 0.54}, {"part": "MeCp", "count": 1, "distances_Å": {"Pt–C": [2.28, 2.881, 3.063, 3.684, 3.77]}, "Hirshfeld_charge_e": -0.65, "Hirshfeld_spin": 0.0}, {"part": "Me", "count": 1, "distances_Å": {"Pt–C": 2.07}, "Hirshfeld_charge_e": -0.29, "Hirshfeld_spin": 0.05}, {"part": "Me", "count": 1, "distances_Å": {"Pt–C": 2.063}, "Hirshfeld_charge_e": -0.3, "Hirshfeld_spin": 0.0}, {"part": "NH2", "count": 1, "distances_Å": {"Pt–N": 1.942}, "Hirshfeld_charge_e": -0.12, "Hirshfeld_spin": 0.41}], "angles_degrees": {"C–Pt–C": [89], "C–Pt–MeCp": [107, 161], "C–Pt–N": [90, 168], "MeCp–Pt–N": [72]}, "zero_point_energy_eV": 5.66, "atoms_Å": "Pt 0.000 0.000 0.000; C -1.801 0.839 -1.119; C -2.819 -0.195 -1.182; C -3.697 -0.603 -0.032; C -2.769 -0.777 -2.438; C -1.770 -0.094 -3.229; C -1.216 0.906 -2.450; H -1.945 1.733 -0.501; H -3.106 -1.094 0.761; H -4.200 0.267 0.427; H -4.478 -1.310 -0.359; H -3.372 -1.631 -2.766; H -1.478 -0.353 -4.252; H -0.435 1.607 -2.755; C 0.531 1.947 0.459; H 0.333 2.648 -0.373; H 1.583 2.069 0.775; H -0.103 2.277 1.310; C 1.595 -0.660 1.129; H 1.544 -0.264 2.161; H 1.636 -1.765 1.198; H 2.552 -0.315 0.694; N -0.241 -1.783 -0.731; H 0.434 -2.530 -0.625; H -0.849 -1.922 -1.535"}}], "notes_on_the_results": {"doubts": ["The methods disagree on the spin of MeCp⁺: the singlet is lower in ωB97M-V, by up to 0.04 eV. The relaxed MeCp⁺ is taken as the triplet in every method."]}, "run_times": ["ωB97X-D3(BJ) relaxations of a neutral species, with its vibrations, and its single points in four functionals and with spin–orbit coupling, and its ions at that structure, its Hartree–Fock orbitals and its dipole in small fields, in PySCF, 3 runs (21 to 25 atoms): 1,002 to 2,328 s each on 16 vCPUs (AMD EPYC, Intel Xeon).", "search over the ions' shapes, conformers and spins, with the learned potential OrbMol-v2, 7 runs (3 to 25 atoms): 16 to 295 s each on 4 vCPUs (AMD EPYC).", "ωB97X-D3(BJ) relaxations of a cation, with its vibrations, and its single points in four functionals and with spin–orbit coupling, in PySCF, 3 runs (21 to 25 atoms): 822 to 3,092 s each on 16 vCPUs (AMD EPYC).", "ωB97X-D3(BJ) relaxations of an anion, with its vibrations, and its single points in four functionals and with spin–orbit coupling, in PySCF, 3 runs (21 to 25 atoms): 1,214 to 2,171 s each on 16 vCPUs (AMD EPYC).", "search over shapes, conformers and spins, with the learned potential OrbMol-v2, 2 runs (12 to 21 atoms): 41 to 126 s each on 4 vCPUs (AMD EPYC).", "ωB97X-D3(BJ) relaxations of a neutral species, with its vibrations, and its single points in four functionals and with spin–orbit coupling, and its ions at that structure, its Hartree–Fock orbitals and its dipole in small fields, in PySCF (12 atoms): 1,048 s on 8 vCPUs (Intel Xeon).", "ωB97X-D3(BJ) relaxations of a cation, with its vibrations, and its single points in four functionals and with spin–orbit coupling, in PySCF (12 atoms): 640 s on 8 vCPUs (AMD EPYC).", "ωB97X-D3(BJ) relaxations of an anion, with its vibrations, and its single points in four functionals and with spin–orbit coupling, in PySCF (12 atoms): 674 s on 8 vCPUs (AMD EPYC).", "ωB97X-D3(BJ) relaxations of a neutral species, with its vibrations, and its single points in four functionals and with spin–orbit coupling, and its ions at that structure, its Hartree–Fock orbitals and its dipole in small fields, in PySCF, 3 runs (3 to 13 atoms): 35 to 669 s each on 4 vCPUs (AMD EPYC).", "ωB97X-D3(BJ) relaxations of a cation, with its vibrations, and its single points in four functionals and with spin–orbit coupling, in PySCF, 3 runs (3 to 13 atoms): 17 to 481 s each on 4 vCPUs (AMD EPYC).", "ωB97X-D3(BJ) relaxations of an anion, with its vibrations, and its single points in four functionals and with spin–orbit coupling, in PySCF, 3 runs (3 to 13 atoms): 26 to 534 s each on 4 vCPUs (AMD EPYC)."]}